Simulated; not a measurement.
{"formula": "Rb3KFe2O8", "space_group": "P-3m1", "property": "relaxed structure and formation energy", "method": {"name": "r²SCAN+U (U = 2.5 eV on Fe)", "program": "dft", "known_error": "On oxides and halides with a U in our tests, it missed measured formation enthalpies by 0.03 eV per atom and volumes by 1% on average. Its competing phases and elements may have used any of our builds. Put on one zero, their energies agreed within 0.13 meV per atom in nine of ten, but about one magnetic run in fifty ended in another state."}, "notes": ["A learned potential took the relaxation's first steps, and DFT finished it. No distortion of lower symmetry was looked for, except any that an order of spins or orbitals brings, so the crystal may be unstable against one.", "The hull is built from a list of measured and predicted phases of these elements, in the same method. Most of those were relaxed by a learned potential and then loosely by DFT, which in a few left the potential's cell as it was.", "The energies of the metals with a U, and of O₂, F₂ and Cl₂, each have a shift that is fitted to measured formation enthalpies.", "A label such as Rb1 counts that element's sites, in the structure's order.", "The formation energy is relative to bcc Rb, bcc K, Fe's fitted energy and O₂'s fitted energy.", "Our list of phases has no other structure of this formula, so none was compared.", "In our tests on oxides, the gap in r²SCAN with a U missed measured ones by 0.5 eV on average, and was about as often too wide as too narrow.", "r²SCAN+U can choose the wrong magnetic order, or give one to a crystal that really has none."], "caution": "Some of these results are doubtful; see the notes after them.", "structure": {"cell": {"a": 6.101, "c": 7.936}, "sites": [["Rb", "1a", 0, 0, 0], ["Rb", "2d", "1/3", "2/3", 0.3337], ["K", "1b", 0, 0, 0.5], ["Fe", "2d", "1/3", "2/3", 0.7843], ["O", "2d", "1/3", "2/3", 0.988], ["O", "6i", 0.1879, 0.8121, 0.7092]], "relaxed_in": "r²SCAN+U (U = 2.5 eV on Fe)", "before_relaxation": {"source": "a calculated one, made by putting other elements into a structure from the Materials Project or the Crystallography Open Database and relaxing it with the learned potential PET-OMat", "space_group": "P-3m1", "cell": {"a": 6.224, "c": 8.077}, "sites": [["Rb", "1a", 0, 0, 0], ["Rb", "2d", "1/3", "2/3", 0.3258], ["K", "1b", 0, 0, 0.5], ["Fe", "2d", "1/3", "2/3", 0.7846], ["O", "2d", "1/3", "2/3", 0.9862], ["O", "6i", 0.189, 0.811, 0.7111]]}}, "values": {"formation_energy_eV_per_atom": -1.385, "energy_above_hull_meV_per_atom": 77, "band_gap_eV": 2.2, "gap_is_direct": true, "least_direct_gap_eV": 2.2, "density_g_per_cm3": 3.47, "volume_Å3_per_atom": 18.27, "magnetic_order": "antiferromagnetic", "kind_of_order_is_decided_in_this_method": true, "net_moment_μB_per_formula_unit": 0.0, "dimensions_of_bonding": 3, "is_polar": false, "nearest_neighbours_Å": {"Fe–O": 1.62, "K–O": 2.59, "Rb–O": 2.74}, "neighbours": {"Rb1": "12 O (6 at 3.04 and 6 at 3.52 Å)", "Rb2": "10 O (1 at 2.74, 6 at 3.08 and 3 at 3.35 Å)", "K": "6 O at 2.59 Å [KO₆ octahedron, angles 83 to 97°]", "Fe": "4 O (1 at 1.62 and 3 at 1.65 Å) [FeO₄ tetrahedron]", "O1": "1 Fe at 1.62 Å and 4 Rb (1 at 2.74 and 3 at 3.52 Å)", "O2": "1 Fe at 1.65 Å, 1 K at 2.59 Å and 4 Rb (1 at 3.04, 2 at 3.08 and 1 at 3.35 Å)"}, "shortest_distances_of_other_pairs_Å": {"Rb–Fe": 3.58, "Rb–K": 3.76}, "lowest_mixture_of_other_formulas": [{"formula": "RbO2", "space_group": "I4/mmm", "share_of_atoms": 0.429, "formation_energy_eV_per_atom": -1.022, "structure_is_from": "the Materials Project"}, {"formula": "KFeO2", "space_group": "Pbca", "share_of_atoms": 0.286, "formation_energy_eV_per_atom": -1.802, "structure_is_from": "the Materials Project"}, {"formula": "RbFeO2", "space_group": "Pbca", "share_of_atoms": 0.286, "formation_energy_eV_per_atom": -1.784, "structure_is_from": "the Materials Project"}], "energy_above_that_mixture_meV_per_atom": 77}, "notes_on_the_results": {"notes": ["Occupations of the d shells' natural orbitals, out of 1 for each spin, with U = 2.5 eV on Fe: Fe, majority 0.99 × 2, 0.60, 0.59 × 2 and minority 0.49 × 3, 0.39 × 2.", "The electrons with a U may settle in several states, and this is the lowest that a search found in this cell.", "The band gap is direct, at L."]}, "run_times": {"relaxation_and_ground_state": ["The learned potential PET-OMat, first guess at the structure, which DFT may not use (14 atoms): 10 s on 4 vCPUs (AMD EPYC).", "r²SCAN+U single point, 16 runs (spin-polarised): from 14 s (14 atoms, 36 k-points) to 62 s (14 atoms, 144 k-points) on 4 vCPUs (Intel Xeon), summing to 6.8 min.", "r²SCAN+U single point, 7 runs (28 atoms, spin-polarised, light settings): from 6 s (24 k-points) to 23 s (72 k-points) on 16 vCPUs, summing to 94 s.", "r²SCAN+U search for the lowest filling of the orbitals, 3 runs (14 atoms, 18 k-points, spin-polarised, light settings): 22 s to 2.8 min each on 4 vCPUs (Intel Xeon), summing to 5.4 min.", "r²SCAN+U relaxation (14 atoms, 36 k-points, spin-polarised, 6 steps): 16 s on 16 vCPUs (Intel Xeon).", "r²SCAN+U single point (14 atoms, 36 k-points, light settings): 7 s on 4 vCPUs (Intel Xeon).", "r²SCAN+U single point with band energies, 2 runs (14 atoms, 144 k-points, spin-polarised): 19 s (bands at 14 k-points) and 29 s (bands at 38 k-points) on 16 vCPUs (Intel Xeon).", "Together these used 92 vCPU-minutes."]}}